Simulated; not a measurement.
{"formula": "CaIrCuSi2", "space_group": "I-4m2", "property": "orbital make-up of the electronic states", "method": {"name": "r²SCAN, with Löwdin's projections of the states", "program": "our DFT code", "known_error": "In our tests on 61 crystals, our DFT code and VASP agreed within 0.05 eV on a centre and 1 point on a share nine times in ten, but another choice of orbitals often changes a share by 10 to 60% of itself, and typically moves a centre by 0.1 eV, or by 0.3 for an early metal's d and 0.7 for a metal's p."}, "notes": ["Our DFT code projects the states on free atoms' orbitals, made orthogonal by Löwdin's method, and our own script averages over energy, so counts and shares are approximate.", "A shell's centre is the mean energy of the middle 80% of its filled states, over all its element's atoms, and its marks are the means around their 10% and 90% points. Its count includes its share of the bonds, so a formally empty shell has one too.", "Energies are from the Fermi level, and states are counted down to −12 eV, or −17 for Si 3p. A shell may have gaps between its marks, so its centre is a mean and needn't be a level. Weight in a distant band can pull a mark far out, and the centre too.", "Densities of states are of both spins, and are converged to about 5%, except beside narrow peaks and in dips. Those at the Fermi level are averaged over about 0.1 eV, so beside a steep edge they take in its tail.", "The rest of the states lies in shells that aren't named, such as most elements' outer s, or in no orbital, as between the atoms. Most metals' empty p shells aren't projected on, so their neighbours' counts and shares take in part of that weight.", "The empty d shell of Ca is projected on for the shares, and not for the counts.", "The d shell of Ca is wide enough to take in part of the neighbours' states, so its weight at the Fermi level can be too high.", "These states are calculated without spin–orbit coupling, which would split Ir 5d."], "values": {"filled_shells": {"Ir 5d": {"electrons_per_atom": 8.3, "centre_eV": -3.43, "lower_mark_eV": -5.8, "upper_mark_eV": -1.1}, "Cu 3d": {"electrons_per_atom": 9.7, "centre_eV": -3.82, "lower_mark_eV": -5.0, "upper_mark_eV": -2.7}, "Si 3p": {"electrons_per_atom": 3.2, "centre_eV": -3.84, "lower_mark_eV": -6.8, "upper_mark_eV": -0.8}}, "states_at_the_fermi_level_per_eV_per_atom": 0.38, "mean_states_per_eV_per_atom_in_ranges_from_the_fermi_level": {"−1.5 to 0 eV": 0.49, "−0.3 to 0 eV": 0.4, "0 to 0.3 eV": 0.41, "0 to 1.5 eV": 0.37}, "shares_at_the_fermi_level_percent": {"Si 3p": 35, "Ir 5d": 26, "Ca 3d": 16, "Cu 3d": 7, "the rest": 16}, "states_at_the_fermi_level_per_eV_per_atom_of_its_element": {"Ca 3d": 0.31, "Ir 5d": 0.49, "Cu 3d": 0.14, "Si 3p": 0.33}}, "structure": {"cell": {"a": 4.058, "c": 9.963}, "sites": [["Ca", "2a", 0, 0, 0], ["Ir", "2c", 0, 0.5, 0.25], ["Cu", "2d", 0, 0.5, 0.75], ["Si", "4e", 0, 0, 0.3765]], "relaxed_in": "r²SCAN", "starting_structure": "a calculated one from the Alexandria database"}, "ground_state": {"method": "r²SCAN", "program": "our DFT code", "energy_above_hull_meV_per_atom": 68, "magnetic_order": "none"}, "notes_on_the_results": {"notes": ["Within 1.5 eV of the Fermi level the density of states, per eV and atom and averaged over about 0.1 eV, is highest (0.63) at −1.25 eV. It stays above half of that from −1.48 to +0.93 eV. Within 1.5 eV of the Fermi level it is lowest (0.24) at the upper end of that range."]}, "run_times": {"this_property": ["Our DFT code, r²SCAN single point with density of states, 2 runs (5 atoms, 10×10×10 k-mesh, 18×18×18 k-mesh for the density of states): 54 to 60 s each on 4 vCPUs (AMD EPYC).", "Of these, the runs added for the analysis of the shells (methods run: r²SCAN) used 3.6 vCPU-minutes.", "Of these, the runs added for the analysis of the Fermi level (methods run: r²SCAN) used 4.0 vCPU-minutes.", "A calculation may also rest on runs that weren't added for it."]}}